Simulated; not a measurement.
{"property": "XPS core-level shifts at a defect", "host": "crystalline InGaZnO₄, with Ga and Zn ordered in rows", "formula": "InGaZnO4", "space_group": "P2/m", "defect": "a vacancy of O", "symbol": "v_O(0)", "charge": 0, "series": ["Core-level shifts of the host's atoms around native defects in crystalline InGaZnO₄, with Ga and Zn ordered in rows"], "method": "Every value is calculated by DFT, and not measured, in the plane-wave PAW program VASP 6.6.1. The cell has 168 sites, on a lattice from r²SCAN in our DFT code, with one mean-value k-point, a cutoff of 410 eV, a finer grid for the density than usual and the PAW files Ga_d_GW, In_d, O and Zn. The start is the lowest state of this charge in an earlier search of many sites, shapes and spins, in r²SCAN and HSE06. Its relaxation is in the meta-GGA r²SCAN, as a closed shell. That state's bonds, charges and core levels are used to choose at most three atoms, within 5.5 Å of the defect. On that structure, r²SCAN, the screened hybrid HSE06 and the GGA PBEsol give each one's binding energy as the difference of two total energies (ΔSCF), without and with a whole core hole. Its electron leaves the cell, the valence electrons relax, and the atoms and the other core electrons are held. The hole has no spin, and there is no spin–orbit coupling. Such an energy holds a constant of the PAW file, so only its shift is given, from a reference in the same supercell. Our own code aligns each cell with the perfect one by its far atoms' core levels, and takes out the potential of a charged defect's images, as Kumagai and Oba's point charges (Phys. Rev. B 89, 195205) in the crystal's calculated static permittivity. Bader charges are from critic2, with the smooth valence density summed in the whole density's basins, so they can differ from all-electron ones. The warm-ups start from neutral atoms' density, which in a charged cell draws a harmless warning from VASP's mixer (BRMIX).", "definitions": "A positive shift is to a higher binding energy. It's that between two peaks of one sample, with one Fermi level, in the limit of few defects. A defect that moves the Fermi level also moves all the peaks together, which isn't counted. A charged defect's own potential is counted, with no screening by free carriers or by a nearby defect of the other sign. The initial-state part is from the Kohn–Sham core level in the ground state, and the screening part is the rest, which is negative where the electrons screen the hole better than at the reference. The final state is the one that an SCF with a closed shell reached, and there are no satellites, widths or intensities. Few atoms lie beside a dilute defect, so a shift doesn't show that its peak could be seen. A small v is a vacancy.", "lab_check": "This method missed its lab check, whose mark was a mean miss of 25%. On 36 shifts of a host's atom with one or two known bonds changed, r²SCAN's mean miss was 0.63 eV, or 56% of the measured shifts' mean size (59% in HSE06 and 52% in PBEsol). Of the 34 that were measured at 0.3 eV or more, it gave 33 the right sign and 1 almost no shift, but it gave the smaller shift of Si–H in silicon the wrong sign. All are lines of O, C, Si, Ge or As, so no metal's line was checked, and none was measured at a lone defect in a bulk crystal. They are of the same bond at a surface, at an interface or in a film, where its strain, screening and charge differ. Our shift was too large in 13 of the 14 where our defect was charged (mostly O–H), and too small in 15 of the 22 where it was neutral. On 6 shifts between two forms of a guest, mostly in heavily doped or implanted samples, r²SCAN's mean miss was 2.55 eV (89%), with every sign right. Most of that miss is from two shifts in SiO₂ between forms of opposite charge, which it made about 2.5 times too large.", "known_error": "In our tests in r²SCAN, a cell about twice as large moved 35 shifts at 16 charged defects by a mean 0.02 eV (1.5% of their mean size) and at most 0.08, and 12 shifts at 6 neutral ones by a mean 0.04 eV (6%) and at most 0.15, at a deep defect in silicon. A cutoff of 600 eV with harder PAW files for the light elements moved 20 shifts by a mean 0.01 eV (0.7%). Like atoms' core levels in the perfect cells differ by up to 0.04 eV, and mostly by under 0.01, so a shift of under 0.1 eV means little. Searching 61 defects again, with three times the random moves, found a lower state at 7 of their 183 stable charges (4%).", "notes": ["Any electrons in the empty site are counted in its neighbours' Bader charges, and can be shared out unevenly among like atoms, so only their sum is reliable."], "lines": [{"line": "Ga 2p", "atom": "Ga1", "which": "the Ga whose bonds the defect changes most, or one of several such, which is on or near a site of its own, 1.6 Å from the nearest part of the defect", "neighbours_in_r²SCAN": "4 O at 1.95 to 2.19 Å", "Bader_charge_in_r²SCAN_e": 1.3, "against": "the line of Ga in the perfect crystal", "shift_eV": {"r²SCAN": -0.41, "HSE06": -0.43, "PBEsol": -0.34}, "agreement_between_methods": "The three methods agree on the sign. They span 0.09 eV, or 23% of their mean size.", "parts_in_r²SCAN_eV": {"initial_state": 0.15, "screening": -0.56}, "alignment_and_images_included_in_r²SCAN_eV": -0.03, "reference_sites_in_r²SCAN": [{"neighbours": "5 O at 1.88 to 2.15 Å", "Bader_charge_e": 1.93}]}, {"line": "O 1s", "atom": "O7", "which": "of the O at and around the defect, the one with the largest initial-state shift, which is on or near a site of its own, 2.6 Å from the nearest part of the defect", "neighbours_in_r²SCAN": "2 Ga at 1.86 to 1.92 Å and 2 Zn at 2.01 to 2.28 Å", "Bader_charge_in_r²SCAN_e": -1.3, "against": "the line of O on the same kind of site in the perfect crystal", "shift_eV": {"r²SCAN": 0.25, "HSE06": 0.24, "PBEsol": 0.26}, "shift_from_the_mean_line_of_all_its_sites_eV": {"r²SCAN": 0.51, "HSE06": 0.52, "PBEsol": 0.52}, "agreement_between_methods": "The three methods agree on the sign. They span 0.02 eV, or 8% of their mean size.", "parts_in_r²SCAN_eV": {"initial_state": 0.38, "screening": -0.13}, "alignment_and_images_included_in_r²SCAN_eV": -0.03, "reference_sites_in_r²SCAN": [{"share": 0.25, "neighbours": "2 Ga at 1.88 to 2.15 Å and 2 Zn at 1.97 to 1.98 Å", "Bader_charge_e": -1.3, "shift_from_the_mean_eV": 0.07}, {"is_this_atom's": true, "share": 0.25, "neighbours": "2 Ga at 1.89 to 1.90 Å and 2 Zn at 1.99 to 2.34 Å", "Bader_charge_e": -1.3, "shift_from_the_mean_eV": 0.27}, {"share": 0.25, "neighbours": "1 Zn at 1.98 Å and 3 In at 2.15 to 2.17 Å", "Bader_charge_e": -1.28, "shift_from_the_mean_eV": -0.24}, {"share": 0.25, "neighbours": "1 Ga at 1.94 Å and 3 In at 2.21 to 2.23 Å", "Bader_charge_e": -1.3, "shift_from_the_mean_eV": -0.1}]}, {"line": "Zn 2p", "atom": "Zn2", "which": "the Zn whose bonds the defect changes most, or one of several such, which is on or near a site of its own, 1.7 Å from the nearest part of the defect", "neighbours_in_r²SCAN": "4 O at 2.01 to 2.28 Å", "Bader_charge_in_r²SCAN_e": 1.02, "against": "the line of Zn in the perfect crystal", "shift_eV": {"r²SCAN": 0.18, "HSE06": 0.16, "PBEsol": 0.19}, "agreement_between_methods": "The three methods agree on the sign. They span 0.03 eV, or 17% of their mean size.", "parts_in_r²SCAN_eV": {"initial_state": 0.8, "screening": -0.62}, "alignment_and_images_included_in_r²SCAN_eV": -0.03, "reference_sites_in_r²SCAN": [{"neighbours": "5 O at 1.97 to 2.34 Å", "Bader_charge_e": 1.33}]}], "structure_in_r²SCAN": {"shape": "A 4-fold site of O is empty. The empty site of O is of kind 1 of 4, which has 2 Ga at 1.88 to 2.15 Å and 2 Zn at 1.97 Å in the perfect crystal.", "largest_force_eV_per_Å": 0.02, "triplet_above_the_closed_shell_at_this_structure_and_k_point_eV": 2.09, "nearest_and_most_shifted_atoms": {"columns": "atom, x, y and z (Å from the defect's middle), Bader charge (e), and initial-state shift (eV; Ga 2p, O 1s and Zn 2p) from its own site in the perfect crystal, or for one of the defect's own atoms from its reference", "rows": ["Ga1 -1.393 -0.802 0.333 +1.30 +0.15", "Zn2 0.048 1.664 0.364 +1.02 +0.80", "Zn3 1.477 -0.794 0.367 +1.03 +0.80", "Ga4 0.031 0.019 -2.421 +1.87 +0.20", "O5 -1.483 -0.854 -1.853 -1.30 +0.23", "O6 1.566 -0.904 -1.910 -1.30 +0.36", "O7 -0.004 1.808 -1.910 -1.30 +0.38", "O8 -1.596 -0.922 2.294 -1.29 -0.10", "O9 1.705 -0.895 2.357 -1.28 -0.03", "O10 0.079 1.919 2.361 -1.28 -0.05", "O11 -1.547 -2.732 0.091 -1.30 -0.13", "O12 -3.146 0.024 0.087 -1.30 -0.13", "O13 -1.594 2.796 -0.005 -1.30 -0.02", "O14 1.629 -2.780 -0.007 -1.30 -0.01", "O15 1.713 2.865 0.120 -1.30 -0.09", "O16 3.353 0.048 0.115 -1.30 -0.09", "O17 0.039 0.021 -4.260 -1.31 +0.28"]}, "primitive_cell_Å": ["6.6346 0.0248 0.0275", "-1.6479 2.8543 0.0000", "1.6985 0.9806 8.6074"], "supercell_matrix": [[-2, -3, 1], [0, 3, -1], [-1, -3, -1]], "nearest_image_Å": 13.2}, "run_times": ["r²SCAN relaxation in VASP, with core levels and a triplet's single point (167 atoms): 2,856 s on 16 vCPUs (AMD EPYC).", "r²SCAN relaxation of the perfect cell in VASP, with core levels (168 atoms): 1,183 s on 16 vCPUs (AMD EPYC).", "r²SCAN single point in VASP, and its Bader charges in critic2, 2 runs (167 to 168 atoms): 760 to 1,233 s each on 16 vCPUs (AMD EPYC).", "r²SCAN single points without a core hole and with each, in VASP, from a semilocal warm-up, 4 runs (167 to 168 atoms): 829 to 2,516 s each on 16 vCPUs (AMD EPYC, Intel Xeon).", "HSE06 single point without a core hole, in VASP, from a semilocal warm-up, 2 runs (167 to 168 atoms): 2,454 to 3,777 s each on 16 vCPUs (AMD EPYC).", "HSE06 single point with a core hole, in VASP, from a semilocal warm-up, 9 runs (167 to 168 atoms): 2,678 to 3,571 s each on 16 vCPUs (AMD EPYC, Intel Xeon).", "PBEsol single points without a core hole and with each, in VASP, from a semilocal warm-up, 4 runs (167 to 168 atoms): 487 to 3,202 s each on 16 vCPUs (AMD EPYC, Intel Xeon).", "PBEsol single point without a core hole, in VASP, from a semilocal warm-up (168 atoms): 293 s on 16 vCPUs (AMD EPYC)."]}